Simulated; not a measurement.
{"formula": "Ca2NiPt3Ga4", "space_group": "P-4m2", "property": "magnetic ground state among collinear orders", "method": {"name": "r²SCAN", "program": "dft", "known_error": "On metals of V to Ni other than oxides and halides in our tests, it told rightly whether a magnet has a net moment or is an antiferromagnet in 82 of 96, made strong magnets' net moments 14% too large on average, and gave moments to 13 of 22 that have no magnetic order. Its competing phases and elements may have used any of our builds. Put on one zero, their energies agreed within 0.13 meV per atom in nine of ten, but about one magnetic run in fifty ended in another state."}, "notes": ["The moments are spins alone, and a site's is that within a sphere whose radius is about 0.4 of its atom's shortest bond.", "A label such as Pt1 counts that element's sites, in the structure's order.", "The values with spin–orbit coupling rest on a further run, with no atom moved and the spins started along c. All the others leave it out.", "The polarisation is averaged over about 0.1 eV.", "Moments that are too large can reverse the polarisation's sign, as they do in iron.", "In our tests r²SCAN made most magnetic metals' net moments too large, a few by over half. A weak moment can be several times too large, and even a large one may not be real."], "caution": "Some of these results are doubtful; see the notes after them.", "values": {"magnetic_order": "ferromagnetic", "kind_of_order_is_decided_in_this_method": false, "net_moment_μB_per_formula_unit": 0.34, "magnetisation_T": 0.022, "site_moments_μB": {"Ni": 0.31, "Pt1": 0.06}, "spin_polarisation_at_fermi_level_percent": 9, "with_spin_orbit": {"sizes_of_spin_moments_μB": {"Ni": 0.3}, "net_spin_moment_μB_per_formula_unit": 0.3}, "without_it_on_the_same_k_points": {"sizes_of_spin_moments_μB": {"Ni": 0.31}, "net_spin_moment_μB_per_formula_unit": 0.31}, "list_of_orders": [{"order": "parallel spins", "energy_meV_per_magnetic_atom": 0}, {"order": "spins opposed in none of the Ni–Ni pairs at 4.16 Å and all at 10.53 Å", "energy_meV_per_magnetic_atom": 0.3}, {"order": "spins opposed in all of the Ni–Ni pairs at 4.16 Å and all at 10.53 Å", "energy_meV_per_magnetic_atom": 3.6}, {"order": "spins opposed in all of the Ni–Ni pairs at 4.16 Å and none at 10.53 Å", "energy_meV_per_magnetic_atom": 4.8}]}, "structure": {"cell": {"a": 4.159, "c": 10.528}, "sites": [["Ca", "2g", 0, 0.5, 0.2447], ["Ni", "1a", 0, 0, 0], ["Pt", "1b", 0.5, 0.5, 0], ["Pt", "2g", 0, 0.5, 0.6384], ["Ga", "1c", 0.5, 0.5, 0.5], ["Ga", "1d", 0, 0, 0.5], ["Ga", "2g", 0, 0.5, 0.8752]], "relaxed_in": "r²SCAN", "starting_structure": "a calculated one from the Alexandria database"}, "ground_state": {"method": "r²SCAN", "program": "dft", "energy_above_hull_meV_per_atom": 17}, "notes_on_the_results": {"notes": ["By their coarse meshes of k-points, the list's energies can be several meV off.", "The magnetic order is undecided, since the lowest states are too close to rank with confidence. One of them has opposed spins and no net moment, and the values are for another. DFT often gives a metal weak moments that the real one lacks, so this one's may not be real.", "This is the lowest state found from eight collinear starts. The list's distances and energies, per Ni, are from rougher runs with fewer k-points, on the structure relaxed from parallel spins. With the full k-points, and relaxed only where that promised a gain, the best other state lies 0.1 meV per Ni higher. The list leaves out the state without moments, which lies at +11.4."]}}